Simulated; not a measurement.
{"material": "amorphous Si₇₅Y₂₅ oxynitride with 40% N", "nominal_atomic_percent": {"N": 24.39, "O": 36.59, "Si": 29.27, "Y": 9.76}, "how_its_cells_were_made": "The learned potential PET-MAD-S 1.6 cooled 6 melts of about 102 atoms (starting temperature 3600 to 4100 K) at 79 to 91 K/ps, with its pressure corrected to DFT's, to 45% of their starting temperature, and then to 300 K in a few ps. VASP, in r²SCAN+rVV10 without spin, then relaxed each glass's atoms and volume at 0 K. Springs kept the hot anions from pairing. So fast a quench leaves more disorder than a real glass has, and the composition may really crystallise or unmix.", "cell": "Number 5 of 6. One cell's values scatter about the glass's.", "atoms_in_the_cell": {"N": 24, "O": 37, "Si": 29, "Y": 10}, "structure": {"method": "A learned potential's quench, last relaxed in r²SCAN+rVV10 by our DFT code.", "cubic_cell_side_angstrom": 10.75, "positions_angstrom": {"N": [[3.57, 2.85, 1.61], [6.31, 1.0, 5.15], [1.61, 9.6, 4.4], [9.76, 6.44, 6.64], [7.21, 4.08, 4.88], [3.99, 5.62, 0.31], [9.07, 0.47, 7.23], [0.96, 6.7, 4.63], [1.96, 1.72, 8.48], [10.31, 8.78, 8.09], [6.28, 2.5, 2.75], [8.04, 4.48, 2.19], [1.09, 2.95, 0.25], [3.7, 3.25, 9.67], [4.53, 2.89, 4.43], [2.07, 6.49, 2.06], [4.6, 0.39, 2.81], [6.3, 5.32, 8.1], [6.01, 8.98, 4.14], [6.0, 3.55, 0.25], [10.32, 0.63, 4.58], [2.1, 0.4, 0.41], [1.44, 1.45, 2.86], [8.41, 6.94, 8.87]], "O": [[0.51, 4.42, 3.08], [1.85, 9.8, 8.78], [6.42, 0.17, 7.8], [9.01, 6.02, 4.16], [3.6, 7.75, 4.74], [6.59, 6.43, 3.36], [4.59, 9.88, 6.17], [4.71, 7.78, 2.11], [7.93, 8.87, 7.08], [5.75, 7.38, 9.71], [7.49, 0.03, 3.08], [0.17, 9.16, 10.66], [1.9, 1.18, 5.9], [1.19, 7.1, 9.43], [0.08, 9.95, 2.22], [2.57, 3.54, 6.35], [4.38, 1.63, 7.09], [2.81, 4.88, 4.13], [8.38, 2.36, 0.74], [7.17, 8.54, 1.59], [1.82, 8.14, 6.6], [3.78, 6.45, 8.27], [9.7, 4.27, 0.03], [3.45, 7.97, 0.0], [9.68, 8.53, 4.98], [4.52, 5.1, 6.09], [9.84, 3.09, 6.57], [10.17, 0.89, 0.43], [8.09, 9.95, 9.65], [7.46, 5.92, 0.11], [1.36, 4.52, 8.91], [9.8, 6.5, 1.09], [9.9, 2.32, 9.12], [5.52, 7.43, 6.46], [7.64, 2.75, 7.95], [4.11, 0.2, 9.48], [6.11, 0.62, 0.25]], "Si": [[2.01, 8.12, 4.96], [4.23, 6.81, 9.82], [1.53, 5.62, 3.41], [8.75, 5.28, 0.9], [10.01, 2.57, 10.71], [6.27, 2.74, 4.46], [6.95, 6.28, 9.31], [2.52, 0.39, 9.44], [7.09, 3.22, 1.46], [9.12, 7.74, 7.58], [7.97, 10.23, 8.05], [9.13, 2.09, 7.7], [4.9, 8.47, 5.38], [2.04, 2.01, 1.41], [6.23, 7.9, 2.78], [2.74, 1.99, 6.97], [5.97, 10.7, 3.69], [3.66, 4.09, 5.19], [7.68, 5.22, 3.67], [3.51, 6.9, 1.4], [10.03, 6.96, 5.02], [4.56, 2.12, 2.81], [5.08, 6.07, 7.23], [4.35, 3.88, 0.34], [2.04, 3.16, 9.47], [0.75, 8.65, 9.19], [0.76, 10.74, 3.54], [5.42, 0.47, 6.53], [0.53, 10.51, 0.78]], "Y": [[8.17, 4.65, 6.86], [4.49, 10.1, 0.75], [0.93, 5.47, 0.31], [7.98, 0.21, 1.01], [0.48, 2.64, 4.63], [8.74, 8.08, 10.72], [0.62, 10.18, 6.46], [5.69, 2.02, 9.29], [1.3, 6.14, 7.39], [8.5, 10.33, 5.04]]}}, "density": {"method": "The volume that VASP's r²SCAN+rVV10 gave after the learned potential's quench.", "known_error": "It was 4% from the measured density (root mean square) in 45 oxide glasses and dense films.", "g_per_cm3": 3.52}, "thermal_conductivity": {"method": "Calculated by the harmonic theory of Allen and Feldman, in r²SCAN+rVV10 without spin, by our plane-wave PAW DFT code. That relaxed the cell's atoms again at its volume, to 0.003 eV/Å, and found its force constants by perturbation theory, at 500 eV and Γ. They were interpolated to 4×4×4 wavevectors, with the long-ranged forces of the Born charges. A mode's diffusivity sums its couplings to the others by the heat flux, and we gave that sum's delta function a Gaussian's standard deviation of 1.5 meV, which is four spacings of the lower half of the modes. The modes have Bose–Einstein statistics, and the structure is frozen at every temperature. Anharmonicity, the long free paths of sound waves, any electrons' heat and a film's interfaces are left out.", "known_error": "It usually reads low, and it failed its check on films. For about 55 bulk oxide glasses at room temperature, it gave a median 0.8 of the measured value, and 0.65 to 1.1 for eight in ten. About a quarter of those were measured as diffusivities, which we multiplied by our own heat capacities. For 19 oxide and nitride films the median was 0.8 too, but that range was 0.5 to 1.6, and it predicted the changes between one laboratory's films no better than assuming none. In–Zn and In–Ga–Zn oxides read 0.45 to 0.75, and no oxide of Hf or Zr could be checked. Other temperatures are nearly unchecked, and the cold values can be much lower still, as Si₃N₄'s was at 100 K.", "cautions": ["Some of these results are doubtful; see the notes after them."], "at_300_k_w_per_m_k": 0.898, "along_x_y_and_z_at_300_k_w_per_m_k": [0.852, 0.923, 0.92], "by_temperature_w_per_m_k": {"100 K": 0.399, "150 K": 0.581, "200 K": 0.718, "250 K": 0.821, "300 K": 0.898, "400 K": 1.0, "500 K": 1.07, "600 K": 1.11}, "notes_on_the_results": {"cautions": ["In this cell, some interpolated modes away from Γ are imaginary, and are left out."]}}, "dielectric_response": {"method": "Perturbation theory in r²SCAN+rVV10 by our DFT code, on a shifted 2×2×2 mesh, with the ions' part from the harmonic modes at Γ. One soft mode can dominate that part in a cell.", "known_error": "These weren't themselves checked against measurements. In 356 oxide cells both constants were a median 2% above those of a method in VASP, whose static constant erred by about 25% against measured oxides. That one was 1.6 to 1.8 times too high for five of nine films with much La or Zr, and only 0.4 to 0.6 of the four highest measured constants, those of Nb₂O₅, SrTa₂O₆, LaLuO₃ and a bismuth borate.", "electronic_dielectric_constant": 3.45, "static_dielectric_constant": 10.9, "mean_born_charges_e": {"N": -2.33, "O": -2.01, "Si": 3.24, "Y": 3.63}}, "run_times": ["r²SCAN+rVV10 relaxation, perturbation theory with a field and Allen–Feldman sums in our DFT code (100 atoms): 443 s on 16 vCPUs (AMD EPYC)."]}